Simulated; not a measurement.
{"formula": "PbBi2O6", "space_group": "P4_2/mnm", "property": "orbital make-up of the electronic states", "method": {"name": "r²SCAN, with Löwdin's projections of the states", "program": "our DFT code", "known_error": "In our tests on 61 crystals, our DFT code and VASP agreed within 0.05 eV on a centre and 1 point on a share nine times in ten, but another choice of orbitals often changes a share by 10 to 60% of itself, and typically moves a centre by 0.1 eV, or by 0.3 for an early metal's d and 0.7 for a metal's p."}, "notes": ["Our DFT code projects the states on free atoms' orbitals, made orthogonal by Löwdin's method, and our own script averages over energy, so counts and shares are approximate.", "A shell's centre is the mean energy of the middle 80% of its filled states, over all its element's atoms, and its marks are the means around their 10% and 90% points. Its count includes its share of the bonds, so a formally empty shell has one too.", "What a shell has below the lowest energy that is counted, as in the 2s bands of N, O and F, is left out, so its count can be short.", "Energies are from the Fermi level, and states are counted down to −12 eV, or −17 for Pb 6s and Bi 6s. A shell may have gaps between its marks, so its centre is a mean and needn't be a level. Weight in a distant band can pull a mark far out, and the centre too.", "Densities of states are of both spins, and are converged to about 5%, except beside narrow peaks and in dips. Those at the Fermi level are averaged over about 0.1 eV, so beside a steep edge they take in its tail.", "The rest of the states lies in shells that aren't named, such as most elements' outer s, or in no orbital, as between the atoms.", "These states are calculated without spin–orbit coupling, which would split Bi 6p and Pb 6p."], "caution": "The crystal's structure or ground state is in some doubt; see the notes after the results.", "structure": {"cell": {"a": 5.063, "c": 10.479}, "sites": [["Pb", "2a", 0, 0, 0], ["Bi", "4e", 0, 0, 0.3331], ["O", "4f", 0.3065, 0.3065, 0], ["O", "8j", 0.3088, 0.3088, 0.3343]], "relaxed_in": "r²SCAN", "starting_structure": "a calculated one from the Open Quantum Materials Database"}, "values": {"filled_shells": {"Pb 6s": {"electrons_per_atom": 1.0, "centre_eV": -8.09, "lower_mark_eV": -10.0, "upper_mark_eV": -5.0}, "Pb 6p": {"electrons_per_atom": 0.9, "centre_eV": -4.61, "lower_mark_eV": -5.9, "upper_mark_eV": -3.0}, "Bi 6s": {"electrons_per_atom": 1.4, "centre_eV": -9.25, "lower_mark_eV": -11.0, "upper_mark_eV": -1.2}, "Bi 6p": {"electrons_per_atom": 1.2, "centre_eV": -4.92, "lower_mark_eV": -6.2, "upper_mark_eV": -3.4}, "O 2p": {"electrons_per_atom": 4.9, "centre_eV": -3.41, "lower_mark_eV": -6.7, "upper_mark_eV": -1.9}}, "states_at_the_fermi_level_per_eV_per_atom": 0.3, "mean_states_per_eV_per_atom_in_ranges_from_the_fermi_level": {"−1.5 to 0 eV": 0.13, "−0.3 to 0 eV": 0.32, "0 to 0.3 eV": 0.19, "0 to 1.5 eV": 0.19}, "shares_at_the_fermi_level_percent": {"O 2p": 64, "Bi 6s": 26, "Bi 6p": 2, "Pb 6p": 2, "Pb 6s": 1, "the rest": 5}, "states_at_the_fermi_level_per_eV_per_atom_of_its_element": {"Pb 6s": 0.014, "Pb 6p": 0.052, "Bi 6s": 0.35, "Bi 6p": 0.028, "O 2p": 0.29}}, "ground_state": {"method": "r²SCAN", "program": "our DFT code", "energy_above_hull_meV_per_atom": 61, "magnetic_order": "none"}, "notes_on_the_results": {"notes": ["Within 1.5 eV of the Fermi level the density of states, per eV and atom and averaged over about 0.1 eV, is highest (0.38) at −0.05 eV. It stays above half of that from −0.33 to +0.13 eV. Within 1.5 eV of the Fermi level it is lowest (0.045) at −1.40 eV.", "The remaining notes are on the crystal's structure and ground state.", "Learned potentials relaxed some other structures of this formula and put them higher, and DFT didn't calculate them, so one may still be lower.", "By the formula's charges, its Bi has a partly filled s shell, so in the real crystal those ions may split into two valences and open a gap. In our tests BaBiO₃, SrBiO₃ and BiO₂ were metals with one Bi site, but had gaps in lower forms with two."]}, "run_times": {"this_property": ["Our DFT code, r²SCAN single point with density of states (18 atoms, 196 k-points, 1,183-point k-mesh for the density of states): 40 s on 16 vCPUs (Intel Xeon)."]}}